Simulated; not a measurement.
{"formula": "Mg3AgBi", "space_group": "P2_1/m", "property": "optical response and colour of a metal", "method": {"name": "r²SCAN", "program": "dft", "known_error": "In our tests on 21 metals, its reflectance near 633 nm missed the measured one by 4 percentage points in the median, but by 19 to 28 in copper, TiN and AuAl₂, and in an earlier test by 38 in VN."}, "notes": ["The spectrum is that of independent particles, without local fields or spin–orbit coupling. The free electrons' damping isn't calculated, but taken as 0.1 eV. The transitions between bands are smeared by 0.1 eV, and their lifetimes, which would smooth peaks and dips, are left out.", "A reflectance is a flat surface's at normal incidence, and the colour is that of its mirror reflection in daylight. They and ε are means over polarisations. The film is free-standing and has that mean ε, and the sunlight is AM1.5G. The sphere is far smaller than the wavelength, and a value for a range is a mean over photon energy. The dip is the lowest clear local minimum from 390 to 750 nm, and its place is only rough.", "r²SCAN puts the filled d bands of Ag too high, so any transitions from them begin too low, in a true metal by some tenths of an eV.", "The lowest plasmon is taken as the first energy at which ε₁ rises through zero with an ε₂ under 2, or under 5 if that zero is sharp. The strongest peak of energy loss can lie far higher. Over 8 eV ε₁ often grazes zero, so the plasmon can be many eV wide, and another zero could have counted. Its energy hasn't been tested against measurement."], "values": {"unscreened_plasma_energy_of_free_electrons_eV": 4.78, "least_unscreened_plasma_energy_over_polarisations_eV": 3.86, "polarisation_of_plasmon_and_onset": "in the direction in which the crystal conducts best", "lowest_plasmon_eV": 11.07, "interband_onset_eV": null, "reflectance_percent": {"450 nm": 64, "550 nm": 60, "633 nm": 61, "650 nm": 61}, "permittivity_at_633_nm": {"ε1": -5.4, "ε2": 24}, "dip_in_reflectance": {"wavelength_nm": 700, "reflectance_percent": 60}, "interband_ε2": {"0.5 eV": 52, "0.75 eV": 41, "1 eV": 31, "1.25 eV": 30, "1.5 eV": 26, "2 eV": 23, "3 eV": 14, "5 eV": 3.3}, "plasmonic_quality_−ε1/ε2_at_633_nm": 0.23, "colour_CIELAB": {"L*": 82, "a*": 0, "b*": -2, "C*": 2}, "sunlight_absorbed_by_an_opaque_piece_percent": 36, "daylight_through_a_10_nm_film_percent": 20, "width_of_hyperbolic_range_eV": 0.0, "absorption_of_a_small_sphere_in_water_um2_per_um3": {"400 to 700 nm": 13, "700 to 1350 nm": 4.7}, "mean_interband_ε2_from_800_to_2500_nm": 35}, "structure": {"cell": {"a": 7.396, "b": 4.482, "c": 7.53, "beta": 109.93}, "sites": [["Mg", "2e", 0.0085, 0.25, 0.1962], ["Mg", "2e", 0.3371, 0.25, 0.9522], ["Mg", "2e", 0.6723, 0.25, 0.3739], ["Ag", "2e", 0.0705, 0.25, 0.6082], ["Bi", "2e", 0.6804, 0.25, 0.7856]], "relaxed_in": "r²SCAN", "starting_structure": "a calculated one from the Alexandria database"}, "ground_state": {"method": "r²SCAN", "program": "dft", "energy_above_hull_meV_per_atom": 107, "magnetic_order": "none"}, "notes_on_the_results": {"notes": ["The free electrons' plasma energy is 4.78 eV (5.4 at 16° from a, 4.9 along b and 3.9 at 36° from c). The plasmon is given for light polarised in the direction in which the crystal conducts best. With the transitions between bands, the lowest plasmon lies at 11.07 eV, where that polarisation's ε₁ rises through zero and ε₂, with the free electrons' part, is 0.50.", "For light polarised in the direction in which the crystal conducts best, the ε₂ of the transitions between bands is already over 1 at 0.3 eV, the lowest energy that is looked at, so no onset is given. A clear window, in which it stays under 1 just above the plasmon, is looked for only where the plasmon lies under 5 eV.", "At 633 nm, by axis, ε is −16 + 24i at 8° from a, −0.96 + 17i along b and 0.60 + 30i nearly perpendicular to the ab plane. Depending on the polarisation, the reflectance runs from 52 to 71%, a contrast of 18 points by the unrounded values.", "The absorption of a small sphere of it in water has no strong, clear peak between 0.5 and 5 eV, but rises to 152 μm² per μm³ by 5 eV. The sphere's plasmon needs ε₁ near −3.5 and a small ε₂.", "From 0.86 eV to 1.97 eV, ε₁ is negative for one polarisation and positive for another, and that is the widest of several such stretches. But to count as hyperbolic it has to be larger in size than ε₂ in both, and no such range is 0.05 eV wide. Within that stretch it comes nearest at 1.07 eV, where ε is −15 + 27i along b and 13 + 23i at 39° from c."]}, "run_times": {"this_property": ["r²SCAN single point with independent-particle optics (10 atoms, 250 k-points, 132 bands, k·p interpolation between the k-points): 3.2 min on 4 vCPUs (Intel Xeon)."]}}